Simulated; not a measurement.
{"formula": "K4RhSbCl12", "space_group": "P4/mmm", "property": "relaxed structure and formation energy", "method": {"name": "r²SCAN+rVV10", "program": "dft"}, "notes": ["A learned potential took the relaxation's first steps, and DFT finished it. No distortion of lower symmetry was looked for, except any that an order of spins or orbitals brings, so the crystal may be unstable against one.", "The values with spin–orbit coupling rest on a further run, with no atom moved. All the others leave it out.", "The hull is built from a list of measured and predicted phases of these elements, in the same method. Most of those were relaxed by a learned potential and then loosely by DFT, which in a few left the potential's cell as it was.", "In our tests the cohesive energies of 22 transition metals missed by 0.4 eV per atom on average, and a compound carries its elements' errors in proportion.", "A label such as Cl1 counts that element's sites, in the structure's order.", "The formation energy is relative to bcc K, fcc Rh, rhombohedral Sb and Cl₂ molecules.", "Our list of phases has no other structure of this formula, so none was compared."], "caution": "Some of these results are doubtful; see the notes after them.", "values": {"formation_energy_eV_per_atom": -1.597, "energy_above_hull_meV_per_atom": 0, "cohesive_energy_eV_per_atom": 3.16, "band_gap_eV": 0.23, "density_g_per_cm3": 2.87, "volume_Å3_per_atom": 25.88, "magnetic_order": "none", "formation_energy_with_spin_orbit_eV_per_atom": -1.595, "band_gap_with_spin_orbit_eV": 0.2, "dimensions_of_bonding": 3, "is_polar": false, "nearest_neighbours_Å": {"Rh–Cl": 2.35, "Sb–Cl": 2.38, "K–Cl": 3.22}, "neighbours": {"K": "12 Cl at 3.22 to 3.73 Å [KCl₁₂ cuboctahedron]", "Rh": "6 Cl at 2.35 Å [RhCl₆ octahedron]", "Sb": "6 Cl (4 at 2.38 and 2 at 2.40 Å) [SbCl₆ octahedron]", "Cl1 and Cl3": "1 Rh at 2.35 Å and 4 K at 3.22 to 3.44 Å", "Cl2 and Cl4": "1 Sb at 2.38 to 2.40 Å and 4 K at 3.46 to 3.73 Å"}, "lowest_mixture_of_other_formulas": [{"formula": "K3RhCl6", "space_group": "P2_1/c", "share_of_atoms": 0.556, "formation_energy_eV_per_atom": -1.784, "structure_is_from": "the Materials Project"}, {"formula": "KSbCl6", "space_group": "C2/c", "share_of_atoms": 0.444, "formation_energy_eV_per_atom": -1.339, "structure_is_from": "the Materials Project"}], "energy_above_that_mixture_meV_per_atom": -11}, "structure": {"cell": {"a": 6.865, "c": 9.885}, "sites": [["K", "4i", 0, 0.5, 0.2132], ["Rh", "1a", 0, 0, 0], ["Sb", "1d", 0.5, 0.5, 0.5], ["Cl", "2g", 0, 0, 0.2382], ["Cl", "2h", 0.5, 0.5, 0.2576], ["Cl", "4j", 0.2419, 0.2419, 0], ["Cl", "4k", 0.2545, 0.2545, 0.5]], "relaxed_in": "r²SCAN+rVV10", "before_relaxation": {"source": "a guess, made by putting other elements into another crystal's structure, and relaxing or resizing it with learned potentials", "space_group": "P4/mmm", "cell": {"a": 6.918, "c": 10.164}, "sites": [["K", "4i", 0, 0.5, 0.2092], ["Rh", "1a", 0, 0, 0], ["Sb", "1d", 0.5, 0.5, 0.5], ["Cl", "2g", 0, 0, 0.2318], ["Cl", "2h", 0.5, 0.5, 0.2628], ["Cl", "4j", 0.2405, 0.2405, 0], ["Cl", "4k", 0.2556, 0.2556, 0.5]]}}, "notes_on_the_results": {"notes": ["The relaxed crystal is itself among the listed phases, one built by analogy with a form of Rb₄RhSbCl₁₂.", "No moments survive from a start with parallel spins.", "Whether the band gap is direct is left open, since the calculated cell is nearly 2 copies of a smaller one, whose bands it folds together.", "In r²SCAN+rVV10, a gap as narrow as this crystal's is often half the real one, or less."], "on_the_method": {"known_error": "On compounds with a large volume per atom in our tests, it missed measured formation enthalpies by 0.06 eV per atom and volumes by 1.7% on average. Its competing phases and elements may have used any of our builds. Put on one zero, their energies agreed within 0.13 meV per atom in nine of ten, but about one magnetic run in fifty ended in another state."}}, "run_times": {"relaxation_and_ground_state": ["The learned potential PET-MAD, first guess at the structure, which DFT may not use (18 atoms): 8 s on 4 vCPUs (Intel Xeon).", "r²SCAN+rVV10 single point, 5 runs (18 atoms): from 8 s (36 k-points, light settings) to 20 s (36 k-points, spin-polarised, light settings) on 4 vCPUs (AMD EPYC), summing to 75 s.", "r²SCAN+rVV10 single point (18 atoms, 128 k-points): 7 s on 16 vCPUs (Intel Xeon).", "r²SCAN+rVV10 relaxation (18 atoms, 36 k-points, 7 steps): 18 s on 16 vCPUs (AMD EPYC).", "r²SCAN+rVV10 single point with band energies (18 atoms, 64 k-points, bands at 39 k-points): 9 s on 16 vCPUs (AMD EPYC).", "r²SCAN+rVV10 single point with band energies (18 atoms, 64 k-points, bands at 6 k-points): 22 s on 4 vCPUs (Intel Xeon).", "r²SCAN+rVV10+SOC single point with band energies (18 atoms, 36 k-points, bands at 10 k-points): 15 s on 16 vCPUs (AMD EPYC).", "Together these used 20 vCPU-minutes."]}}